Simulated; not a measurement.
{"formula": "La3Ag9Ga2", "space_group": "Immm", "property": "relaxed structure and formation energy", "method": {"name": "r²SCAN", "program": "dft", "known_error": "On alloys and other crystals with few anions or none in our tests, it missed measured formation enthalpies by 0.05 eV per atom and volumes by 1.5% on average. Its competing phases and elements may have used any of our builds. Put on one zero, their energies agreed within 0.13 meV per atom in nine of ten, but about one magnetic run in fifty ended in another state."}, "notes": ["The hull is built from a list of measured and predicted phases of these elements, in the same method. Most of those were relaxed by a learned potential and then loosely by DFT, which in a few left the potential's cell as it was.", "In our tests the cohesive energies of 22 transition metals missed by 0.4 eV per atom on average, and a compound carries its elements' errors in proportion.", "The states at the Fermi level are averaged over about 0.1 eV.", "A label such as La1 counts that element's sites, in the structure's order.", "The formation energy is relative to double hcp La, fcc Ag and α-Ga.", "Our list of phases has no other structure of this formula, so none was compared."], "values": {"formation_energy_eV_per_atom": -0.253, "energy_above_hull_meV_per_atom": 91, "cohesive_energy_eV_per_atom": 3.35, "band_gap_eV": 0.0, "states_at_fermi_level_per_eV_per_atom": 0.52, "unenhanced_sommerfeld_coefficient_mJ_per_K2_per_mol_of_atoms": 1.22, "density_g_per_cm3": 8.32, "volume_Å3_per_atom": 21.78, "magnetic_order": "none", "dimensions_of_bonding": 3, "is_polar": false, "nearest_neighbours_Å": {"Ag–Ga": 2.66, "Ag–Ag": 2.74, "La–Ag": 3.2, "La–Ga": 3.25}, "neighbours": {"La1": "12 Ag (4 at 3.20 and 8 at 3.50 Å), 4 Ga at 3.72 Å and 2 La at 4.04 Å", "La2": "2 Ga at 3.25 Å, 14 Ag at 3.29 to 3.67 Å and 1 La at 4.04 Å", "Ag1": "4 Ag at 2.74 Å, 4 Ga at 3.14 Å and 4 La at 3.42 Å", "Ag2": "5 Ag (4 at 2.74 to 2.84 and 1 at 3.25 Å), 2 Ga at 2.86 Å and 4 La (1 at 3.20, 2 at 3.34 and 1 at 3.67 Å)", "Ag3": "1 Ga at 2.66 Å, 4 Ag (1 at 2.76, 2 at 2.78 and 1 at 2.84 Å) and 5 La (2 at 3.29, 2 at 3.50 and 1 at 3.60 Å)", "Ga": "8 Ag (2 at 2.66, 4 at 2.86 and 2 at 3.14 Å) and 4 La (2 at 3.25 and 2 at 3.72 Å)"}, "lowest_mixture_of_other_formulas": [{"formula": "La14Ag51", "space_group": "P-6", "share_of_atoms": 0.663, "formation_energy_eV_per_atom": -0.253, "structure_is_from": "the Materials Project"}, {"formula": "LaGa2", "space_group": "P6/mmm", "share_of_atoms": 0.214, "formation_energy_eV_per_atom": -0.819, "structure_is_from": "the Materials Project"}, {"formula": "Ag", "share_of_atoms": 0.122}], "energy_above_that_mixture_meV_per_atom": 91}, "structure": {"cell": {"a": 4.692, "b": 9.941, "c": 13.073}, "sites": [["La", "2a", 0, 0, 0], ["La", "4i", 0, 0, 0.3093], ["Ag", "2d", 0.5, 0, 0.5], ["Ag", "8l", 0, 0.2777, 0.1242], ["Ag", "8l", 0, 0.3612, 0.332], ["Ga", "4h", 0, 0.2099, 0.5]], "relaxed_in": "r²SCAN", "before_relaxation": {"source": "a guess, made by putting other elements into a known structure and scaling its cell", "space_group": "Immm", "cell": {"a": 4.659, "b": 9.622, "c": 13.913}, "sites": [["La", "2a", 0, 0, 0], ["La", "4i", 0, 0, 0.2845], ["Ag", "2d", 0.5, 0, 0.5], ["Ag", "8l", 0, 0.293, 0.141], ["Ag", "8l", 0, 0.3602, 0.3449], ["Ga", "4h", 0, 0.1795, 0.5]]}}, "notes_on_the_results": {"notes": ["DFT reaches this structure both by itself and after a learned potential has taken the relaxation's first steps. No distortion of lower symmetry was looked for, except any that an order of spins or orbitals brings, so the crystal may be unstable against one.", "No lower state came from starting with parallel or opposed spins."]}, "run_times": {"relaxation_and_ground_state": ["The learned potential PET-MAD, first guess at the structure, which DFT may not use (14 atoms): 15 s on 4 vCPUs (AMD EPYC).", "r²SCAN single point, 5 runs (14 atoms): from 20 s (135 k-points, light settings) to 48 s (45 k-points, spin-polarised) on 4 vCPUs (Intel Xeon), summing to 2.6 min.", "r²SCAN single point, 10 runs: from 6 s to 26 s (both of those: 14 atoms, 135 k-points, spin-polarised, light settings) on 16 vCPUs, summing to 2.7 min.", "r²SCAN relaxation (14 atoms, 135 k-points, 5 steps): 10 s on 16 vCPUs (AMD EPYC).", "r²SCAN relaxation, 2 runs (14 atoms, 48 k-points): 17 s (2 steps) and 26 s (6 steps) on 4 vCPUs (Intel Xeon).", "r²SCAN single point with band energies (14 atoms, 135 k-points, bands at 148 k-points): 16 s on 16 vCPUs (AMD EPYC).", "Together these used 65 vCPU-minutes."]}}